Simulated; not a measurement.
{"formula": "Rb2TeI6", "space_group": "Fm-3m", "property": "the gap and the moments in a hybrid functional", "method": {"name": "a hybrid functional, starting from the crystal as relaxed in r²SCAN+rVV10", "program": "dft", "settings": {"hybrid": "B3LYP"}, "run_in": "B3LYP", "as_run": ["The DFT code calculated the crystal as relaxed in r²SCAN+rVV10, with no atom moved, in B3LYP, which has 20% exact exchange at every range, with parameters fitted to molecules."], "in_general": "Bands and any moments are made self-consistent in the hybrid from the ground state's magnetic order, with atoms held and without spin–orbit coupling. The less a crystal screens, the more exact exchange it needs. In our tests against 125 nonmagnetic solids' measured gaps, HSE06 was mostly nearer where PBE0 gave under 5 eV, which averaged 0.5 too wide. PBE0 was nearer above. Beyond 6.5 eV both fell short. The DFT code gives the levels and the moments, and our own scripts find the band edges among them.", "caveats": ["Spin–orbit coupling, which is left out, may narrow this gap. In our tests on 207 iodides, pooled over methods from PBE and r²SCAN to hybrids and G₀W₀, it took 0.2 eV off the gap in the median, and up to 0.5."]}, "notes": ["The DFT code calculated the crystal as relaxed in r²SCAN+rVV10, with no atom moved, in B3LYP, which has 20% exact exchange at every range, with parameters fitted to molecules."], "structure": {"cell": {"a": 11.579}, "sites": [["Rb", "8c", 0.25, 0.25, 0.25], ["Te", "4a", 0, 0, 0], ["I", "24e", 0.2535, 0, 0]], "relaxed_in": "r²SCAN+rVV10", "starting_structure": "a calculated one from the Materials Cloud three-dimensional crystals database, as copied in the data set Massive Atomic Diversity"}, "values": {"band_gap_by_B3LYP_in_eV": 2.11}, "notes_on_the_results": {"notes": ["Band gap (B3LYP): 2.11 eV, indirect, from X to L. The least direct gap is 2.50 eV, at L. Spin–orbit coupling, which is left out, may narrow this gap. In our tests on 207 iodides, pooled over methods from PBE and r²SCAN to hybrids and G₀W₀, it took 0.2 eV off the gap in the median, and up to 0.5. r²SCAN+rVV10's own gap is 1.39 eV, from Γ to L, and its least direct gap is 1.77 eV."]}, "run_times": {"this_calculation": ["B3LYP single point (9 atoms, 4×4×4 k-mesh): 50 s on 16 vCPUs (Intel Xeon)."]}}